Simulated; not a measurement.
{"film": "hydrogenated amorphous silicon carbonitride (SiCN:H) with 21% H", "gas": "NO", "method": "Plane-wave PAW DFT in VASP 6.6.1, at Γ, in fixed periodic cells with one neutral molecule or atom of the gas. The learned potential PET-MAD-S 1.6, with D3, proposed the sites and paths, and chose the optimiser's steps. It knows no spin, so it was shown N₂ in place of NO. The search can therefore miss places where NO takes an electron from the film or reacts with it. Any structure here was then relaxed on r²SCAN+rVV10's own forces, with a cutoff of 400 eV and VASP's standard PAW datasets for most non-metals. Those settings also gave the vibrations, and leave multiple bonds such as N₂'s about 1% too long. Energies are single points at those structures, with more accurate datasets and a cutoff of 600 eV, in r²SCAN+rVV10, rev-vdW-DF2, PBE0-D3(BJ) and r²SCAN. The last lacks long-range dispersion, and any of them may prefer another site or path than the first's. NO is held in its doublet, and DFT tried it both ways round at each proposed place. Energies have no zero-point or thermal term, unless they say so.", "cells": "The film is modelled by 5 periodic cells, with no surface, which were chosen from 12 for a low energy and a wide gap. Each was built from chosen groups, with no dangling bond, by Wooten, Winer and Weaire's bond switching on our own rough springs, at a chosen 2.35 g/cm³, so its chemistry is assumed, and a deposited film has more defects. The learned potential PET-MAD-S 1.6 then relaxed each, with or without a brief anneal, and kept whichever of 60 or more local disturbances lowered it, and r²SCAN+rVV10 relaxed it to zero stress. Relaxing them broke a few bonds in four of the five, so their gaps may be those of defects. This case tried 5 of them, with their atoms relaxed again in VASP.", "check_against_measurements": "This case has no verdict of its own. r²SCAN+rVV10's medians, with zero-point energy, were compared with measurements by marks that were set beforehand. Plain, melt-quenched amorphous SiO₂ passes, against silica glass. For He, Ne, H₂, O₂, Ar and N₂ the barriers to diffusion are off by 0.11 eV (14%) on average, and the permeabilities, at 200 to 1,000 °C, by a factor of 5. With Kr too, the permeabilities' activation energies are off by 0.16 eV (19%). Ar's barriers are too high, and O₂'s and N₂'s too low. SiO₂ of ordinary density that was built by bond switching is too open: its permeabilities are about 30 times too high, and their activation energies just miss their mark of 25%. A looser set of four barriers to diffusion, whose real films may differ from these cells, is off by 44%, and misses its mark of 35%. He's in amorphous ZrSiO₄ is within 1%, and water's is too low by under 10% in SiO₂ and by about a quarter in porous SiCOH, but H₂'s in hydrogenated carbon is six times too high. Against membranes that probably have pores or defects, with no mark, the activation energies of He and H₂ in SiC:H are six to eight times too high, and in the most methylated SiCOH, He's is about 20% too high and CO₂'s a third of the measured one. So a deposited film may pass a gas far more easily than these cells do.", "known_errors": "These are of the barrier to permeation in r²SCAN+rVV10, with percentages of the values' mean size. A case's cells scatter by 0.42 eV (37%) on average, as a standard deviation, so a median of five is itself rough. In cells of 22 films, nearly all of light elements, eight k-points or single points in a second code (our DFT code) each moved it by under 0.01 eV (under 1%) on average. Relaxing at the final settings moved it by 0.02 eV (1%), mostly through one cell that fell by a fifth. In the learned potential, eight copies of the cell with one molecule lowered it by 0.04 eV (3%) on average, and by up to 0.12 eV, in the 20 that converged. A harder search from another seed gave the same value, to 0.03 eV, in 24 of 28 cells, a lower one in two, a higher one in one, and no path in one. ", "film_alone": {"atoms_in_a_cell": {"Si": 46, "N": 32, "C": 26, "H": 28}, "density_g_per_cm3": 2.45, "median_gap_at_Γ_eV": {"r²SCAN+rVV10": 1.91, "rev-vdW-DF2": 1.65, "PBE0-D3(BJ)": 3.42, "r²SCAN": 1.92}}, "definitions": "A cell's path is the lowest that was found on which the gas can go on without end, in any one direction, through the periodic film. A window is a narrow place between two voids, and a top is a maximum of the energy along a path. The barrier to permeation is the highest top's energy minus the free gas's, and is negative where the whole path lies below that. The barrier to diffusion is that top's energy minus the cell's lowest site's, for a gas that has come to equilibrium among the sites. The gas has to stay whole, with no new covalent bond, though it may bind to a metal's ion, and H₂O, NH₃, HF and H₂ to any cation. Nothing here includes pinholes, cracks, grain boundaries, pores wider than a cell or transport after a reaction, any of which can carry far more in a real film. The potential searched the windows, dropping any hop in which the gas reacts, and it alone shows that a path joins up. DFT converged those of its tops that could be the highest, and their rivals, and then relaxed to both sides of the highest. A ring is a loop of the film's bonds at that top. The gas is followed in straight lines from the top to the minima on both sides, and may cross the smallest ring well before or after the top, which counts only if that ring is still whole. A larger ring is also named if one was found around the gas at the top. A top's lowest vibration is taken for the one along the path, and is left out. The gas's vibrations are harmonic, with the film held. One whose force constant is negative or under 0.05 eV/Å² is listed as soft, and is raised to that wherever it's used. The film's strain energy is that of its atoms as they stand, with the gas taken away, minus the relaxed film's. Two of the film's atoms count as bonded up to 0.33 Å beyond their covalent radii's sum, but not a metal to a metal, Si or Ge, nor two cations that only share an edge. A bond is listed as broken or made only if their distance also changes by more than 0.5 Å.", "cells_with_a_value": 3, "doubts": ["Some of these results are doubtful; see the notes after them."], "median_barrier_to_permeation_eV": {"r²SCAN+rVV10": 0.89, "rev-vdW-DF2": 0.93, "PBE0-D3(BJ)": 1.01, "r²SCAN": 1.18}, "methods_with_dispersion_agree_on_that": {"on_the_sign": true, "spread_eV": 0.12, "as_a_percent_of_r²SCAN+rVV10's": 13}, "median_barrier_to_diffusion_eV": {"r²SCAN+rVV10": 1.27, "rev-vdW-DF2": 1.3, "PBE0-D3(BJ)": 1.32, "r²SCAN": 1.3}, "r²SCAN+rVV10's_medians_with_the_gas's_zero-point_energy_eV": {"permeation": 0.94, "diffusion": 1.3}, "rough_permeability": {"about": "By transition-state theory at each cell's highest top alone: (kT/h) × (q_top/q_gas) × exp(−E/kT) × L²/(3V) ÷ RT. E is the barrier to permeation with no zero-point energy, L the path's repeat and V the cell's volume. q_top is the partition function of the gas's vibrations there, less the lowest, and q_gas the free ideal gas's in a unit volume, both from the bottoms of their wells. Every method takes r²SCAN+rVV10's vibrations. For a dilute gas, the flux through a film is this times the difference in pressure, divided by the thickness. It leaves out other paths and tops, tunnelling, the film's own motion and any change in the film on heating. It's therefore uncertain by a power of ten at best, and by many where the barrier is high, the film is cold or the cells differ.", "median_log10_of_mol_per_m_s_Pa": {"25 °C": {"r²SCAN+rVV10": -31.6, "rev-vdW-DF2": -32.3, "PBE0-D3(BJ)": -33.7, "r²SCAN": -36.5}, "200 °C": {"r²SCAN+rVV10": -25.7, "rev-vdW-DF2": -26.2, "PBE0-D3(BJ)": -27.0, "r²SCAN": -28.8}, "400 °C": {"r²SCAN+rVV10": -22.7, "rev-vdW-DF2": -23.0, "PBE0-D3(BJ)": -23.6, "r²SCAN": -24.9}}, "r²SCAN+rVV10's_in_each_cell": {"25 °C": [-47.7, -31.6, -20.6], "200 °C": [-35.9, -25.7, -18.6], "400 °C": [-29.9, -22.7, -17.4]}}, "by_cell": {"cell 1": {"search": "The potential tried 71 windows and relaxed 14 hops among 25 sites, in 18,442 force calls. The path repeats after 11.3 Å. DFT was run at 1 of its 6 tops, and at 0 of rival paths.", "highest_top": {"energy_above_the_free_gas_eV": {"r²SCAN+rVV10": 1.82, "rev-vdW-DF2": 1.98, "PBE0-D3(BJ)": 1.81, "r²SCAN": 2.08}, "r²SCAN+rVV10": {"it_is": "a converged saddle", "zero-point_energy_above_the_free_gas's_eV": 0.06, "gas's_wavenumbers_per_cm": [200, 250, 300, 340, 1920], "gas's_bonds_Å": [1.165], "nearest_contacts_Å": "N···H 1.84, O···H 1.90, N···H 2.01, N···H 2.12, N···H 2.16, O···H 2.25", "gas's_Bader_charge": -0.12, "gas's_share_of_its_free_spin": 0.92, "from_its_centre_to_the_untouched_film's_nearest_atom_Å": 1.43, "film's_largest_move_Å": "H 0.91", "film's_strain_energy_eV": 0.83, "film's_bonds_changed": "none", "gas's_atoms_from_its_centre_Å": "N -0.56 -0.24 0.10; O 0.49 0.21 -0.09", "film's_atoms_within_4_Å_of_that_centre": "H 0.47 0.52 1.79; H -0.40 0.01 -2.00; H -0.55 -1.47 -1.50; H -2.02 0.39 1.04; H -0.37 1.69 -1.54; H -0.58 -1.91 1.47; C -0.46 1.01 -2.39; C 0.31 -2.13 -1.67; H 2.74 -0.13 0.10; C 2.73 -1.19 -0.16; N -2.34 1.31 1.34; C 0.10 -2.75 1.33; Si 2.01 -1.49 -1.95; Si 0.52 1.59 2.72; Si 2.00 -2.42 1.13; Si 0.24 -3.41 -0.35; H 2.57 2.06 -1.59; Si 1.16 1.17 -3.31; N 2.22 -0.24 -3.12; Si -2.23 1.20 -2.93; Si -3.13 2.38 0.20; N 0.38 3.25 2.19"}}, "barrier_to_diffusion_eV": {"r²SCAN+rVV10": 1.98, "rev-vdW-DF2": 2.06, "PBE0-D3(BJ)": 1.81, "r²SCAN": 1.93}, "the_step_across_that_top_in_r²SCAN+rVV10": {"gas's_move_Å": 5.4, "film's_largest_move_Å": 0.2, "smallest_ring_found_that_the_gas_passes_through": "Si₉C₄N₅", "top_above_the_minima_on_its_two_sides,_at_the_relaxations'_settings_eV": [1.53, 1.88]}}, "cell 3": {"search": "The potential tried 71 windows and relaxed 29 hops among 35 sites, in 23,147 force calls. The path repeats after 10.7 Å. DFT was run at 1 of its 2 tops, and at 3 of rival paths.", "highest_top": {"energy_above_the_free_gas_eV": {"r²SCAN+rVV10": 0.89, "rev-vdW-DF2": 0.93, "PBE0-D3(BJ)": 1.01, "r²SCAN": 1.18}, "r²SCAN+rVV10": {"it_is": "a converged saddle", "zero-point_energy_above_the_free_gas's_eV": 0.05, "gas's_wavenumbers_per_cm": [150, 160, 310, 370, 1780], "gas's_bonds_Å": [1.184], "nearest_contacts_Å": "O···H 1.93, N···H 2.19, N···N 2.34, O···H 2.37, N···H 2.56, N···H 2.59", "gas's_Bader_charge": -0.26, "gas's_share_of_its_free_spin": 0.95, "from_its_centre_to_the_untouched_film's_nearest_atom_Å": 1.83, "film's_largest_move_Å": "H 0.39", "film's_strain_energy_eV": 0.47, "film's_bonds_changed": "none", "gas's_atoms_from_its_centre_Å": "N -0.55 -0.17 0.25; O 0.48 0.15 -0.22", "film's_atoms_within_4_Å_of_that_centre": "H -0.94 -0.03 -1.90; H 1.94 -0.88 0.52; N -0.75 2.43 -0.42; N -0.17 -2.21 1.32; H -0.76 2.10 -1.38; Si 1.45 -2.26 0.61; H 1.37 1.45 -1.99; N -0.71 -0.58 -2.72; Si -0.28 1.31 2.64; H 1.75 -1.81 -1.74; H -2.53 0.41 1.82; H -3.06 -0.68 0.31; C -2.10 1.39 1.98; C 1.14 -2.67 -1.42; Si 0.66 3.22 0.27; N 0.44 -0.16 3.27; Si -2.28 2.36 0.43; Si -0.56 -2.29 -2.39; C 1.01 2.56 2.00; Si -1.38 -3.17 0.37; H 1.96 2.02 2.15; Si -0.36 -1.67 3.13; C 1.63 1.17 -3.02; N -1.83 -2.87 -1.30; H -3.23 1.75 -0.54; H 2.45 0.44 -2.98; Si 0.18 0.32 -3.90"}}, "barrier_to_diffusion_eV": {"r²SCAN+rVV10": 1.27, "rev-vdW-DF2": 1.3, "PBE0-D3(BJ)": 1.32, "r²SCAN": 1.3}}, "cell 5": {"search": "The potential tried 72 windows and relaxed 37 hops among 46 sites, in 25,720 force calls. The path repeats after 11.3 Å. DFT was run at 1 of its 7 tops, and at 1 of rival paths.", "highest_top": {"energy_above_the_free_gas_eV": {"r²SCAN+rVV10": 0.29, "rev-vdW-DF2": 0.35, "PBE0-D3(BJ)": 0.4, "r²SCAN": 0.56}, "r²SCAN+rVV10": {"it_is": "a converged saddle", "zero-point_energy_above_the_free_gas's_eV": 0.03, "gas's_wavenumbers_per_cm": [80, 110, 190, 290, 1880], "gas's_bonds_Å": [1.173], "nearest_contacts_Å": "O···H 2.05, O···H 2.31, O···H 2.40, N···N 2.55, N···N 2.61, N···H 2.78", "gas's_Bader_charge": -0.12, "gas's_share_of_its_free_spin": 0.95, "from_its_centre_to_the_untouched_film's_nearest_atom_Å": 1.89, "film's_largest_move_Å": "H 0.55", "film's_strain_energy_eV": 0.24, "film's_bonds_changed": "none", "gas's_atoms_from_its_centre_Å": "N 0.50 -0.08 -0.37; O -0.44 0.07 0.32", "film's_atoms_within_4_Å_of_that_centre": "H 0.22 0.14 2.27; H -1.60 0.84 -1.52; N -0.86 1.35 -1.98; H -1.68 -1.54 1.60; N 1.43 -2.43 0.29; C 0.75 -0.67 2.76; C -1.59 -2.47 1.02; H 1.78 2.37 0.97; Si 2.03 -1.61 1.75; H 1.30 0.70 -2.91; N -2.88 -0.84 -1.42; Si 0.04 -3.32 0.84; Si -0.10 0.70 -3.36; Si -0.64 3.02 -1.74; Si -2.57 -2.43 -0.60; H 3.28 -0.80 1.23; H 1.36 -0.21 3.55; N -0.71 -0.85 -3.68; H -3.62 1.43 -0.36; H 3.13 -0.64 -2.37"}}, "barrier_to_diffusion_eV": {"r²SCAN+rVV10": 0.65, "rev-vdW-DF2": 0.7, "PBE0-D3(BJ)": 0.65, "r²SCAN": 0.66}, "the_step_across_that_top_in_r²SCAN+rVV10": {"gas's_move_Å": 5.6, "film's_largest_move_Å": 0.5, "smallest_ring_found_that_the_gas_passes_through": "Si₁₀C₆N₄", "larger_ring_found_around_the_gas_at_the_top": "Si₁₁C₇N₄", "top_above_the_minima_on_its_two_sides,_at_the_relaxations'_settings_eV": [0.47, 0.61]}}}, "notes_on_the_results": {"doubts": ["The gas broke up or bonded to the film in r²SCAN+rVV10's runs at 5 of 22 sites and tops. Those runs are left out. Many starts force it into tight places, so that share isn't a likelihood. Such a reaction could hold it more tightly, or carry it through in another form. A path also has to go round any hop in which it reacts, which can make the barrier far higher.", "There is no value in cell 2. The learned potential found no endless path on which the gas that it was shown stays whole, so DFT had none to try.", "There is no value in cell 4. r²SCAN+rVV10 was run at 2 of the proposed tops, which left no path whose highest top it had converged. The gas reacted at 2.", "A cell with no path may be one of the higher ones, which would leave the medians too low.", "In r²SCAN+rVV10 the gas reacts with the film on its way down from cell 3's highest top. That top is still counted, but the gas wouldn't stay whole on that path."]}, "run_times": ["r²SCAN+rVV10 relaxation and vibrations of the free gas, in VASP (2 atoms): 623 s on 16 vCPUs (Intel Xeon).", "single points in r²SCAN+rVV10, then rev-vdW-DF2, then r²SCAN, then PBE0-D3(BJ), in VASP, 14 runs (2 to 134 atoms): 379 to 8,464 s each on 16 vCPUs (AMD EPYC, Intel Xeon).", "r²SCAN+rVV10 relaxation of the film alone, in VASP, 6 runs (132 atoms): 229 to 448 s each on 16 vCPUs (AMD EPYC).", "the search for sites and paths with the learned potential PET-MAD-S 1.6, 5 runs (134 atoms): 2,238 to 5,491 s each on 16 vCPUs (AMD EPYC, Intel Xeon).", "r²SCAN+rVV10 relaxation of the gas at a site, in VASP, 26 runs (134 atoms): 438 to 18,136 s each on 16 vCPUs (AMD EPYC, Intel Xeon).", "r²SCAN+rVV10 search for the saddle at a top, in VASP, 18 runs (134 atoms): 770 to 7,384 s each on 16 vCPUs (AMD EPYC, Intel Xeon).", "r²SCAN+rVV10 relaxations from both sides of the highest top, in VASP, 3 runs (134 atoms): 1,918 to 7,315 s each on 16 vCPUs (AMD EPYC, Intel Xeon).", "single points in r²SCAN+rVV10, in VASP, 8 runs (132 atoms): 209 to 391 s each on 16 vCPUs (AMD EPYC, Intel Xeon).", "r²SCAN+rVV10 vibrations of the gas in the held film, in VASP, 8 runs (134 atoms): 997 to 7,662 s each on 16 vCPUs (AMD EPYC, Intel Xeon)."]}